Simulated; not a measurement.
{"material": "amorphous Si₇₂Al₁₉B₉ oxynitride with 65% N", "family": "silicate glasses and oxynitrides", "design": {"base": "Si", "second": "Al", "second_percent": 19, "third": "B", "third_percent": 9, "fourth": null, "fourth_percent": 0, "nitrogen": 65}, "nominal_atomic_percent": {"Al": 7.9, "B": 3.74, "N": 37.96, "O": 20.44, "Si": 29.95}, "method": "One cell of this glass, which learned potentials quenched from the melt and DFT then relaxed. One cell's values scatter about the glass's. Springs kept the hot anions from pairing. So fast a quench leaves more disorder than a real glass has, and the composition may really crystallise or unmix. VASP then calculated the cells in r²SCAN+rVV10 at one k-point, without spin. A cell counts as relaxed if no force is over 0.15 eV/Å. A learned potential proposes how the ions follow a strain or a field, and directions in which it slides are pinned. That can leave one cell's modulus a fifth too high. The moduli are Voigt's averages, an upper bound. Neighbours are counted within 1.32 times the cation's usual distance to its three nearest anions, and their means are over the cations. The mean bond length averages each kind of bond's median. The formation energy is from the elements' crystals and molecules, whose runs had their own cutoff and k-meshes, with no correction. The electrons' responses are plain r²SCAN's. The spectrum is of independent electrons on a finer mesh, with the empty bands raised by HSE06's shift. Tauc's line is fitted where α is 30,000 to 200,000 per cm, and no gap is given where it ends well below the cells' lowest transitions. The index is at 633 nm, from ε∞ in a finite field, with that spectrum's dispersion.", "check_against_measurements": {"summary": "Against measurements on dense films and bulk glasses of oxides and oxynitrides, this method's mean error, and its root-mean-square error in a change, were: density 1% low and 5% (45 cases); Young's modulus 18% low and 21% (29 cases); index 1% high and 3% (34 cases); dielectric constant κ 3% low and 37% (76 cases); Tauc gap 13% low and 23% (31 cases, and 1 with no value). Over amorphous materials of all sorts, they were 1% high and 2% for 50 bond lengths, and 1% high and 13% for 53 coordination numbers. No formation energy or thermal conductivity was compared.", "properties": {"density": {"bar": "met", "least_change_taken_as_resolved": "12%"}, "Young's modulus": {"bar": "missed, with an error in a change of 21% (23% among films), against a bar of 11% and 64% for predicting no change", "least_change_taken_as_resolved": "26%"}, "refractive index": {"bar": "missed, with an error in a change of 4.1% among films, against a bar of 3.5% and 19% for predicting no change", "least_change_taken_as_resolved": "7%"}, "dielectric constant κ": {"bar": "missed, with an error in a change of 37% (45% among films), against a bar of 15% and 90% for predicting no change", "least_change_taken_as_resolved": "57%"}, "Tauc gap": {"bar": "missed, with an error in a change of 23%, against a bar of 9% and 39% for predicting no change", "least_change_taken_as_resolved": "26%"}, "mean bond length": {"bar": "missed, with an error in a change of 2.7% among films, against a bar of 2% and 22% for predicting no change", "least_change_taken_as_resolved": "4%"}, "mean coordination number": {"bar": "missed, with an error in a change of 13% (15% among films), against a bar of 10% and 69% for predicting no change", "least_change_taken_as_resolved": "17%"}}}, "caution": "Some of these results are doubtful; see the notes after them.", "atoms_in_the_cell": {"Al": 8, "B": 4, "N": 38, "O": 21, "Si": 30}, "density_g_per_cm3": 2.907, "youngs_modulus_gpa": 193.505, "mean_coordination": 3.976, "mean_bond_length_angstrom": 1.721, "formation_energy_ev_per_atom": -1.698, "static_dielectric_constant": 7.611, "refractive_index": 1.88, "tauc_gap_ev": 4.872, "bulk_modulus_gpa": 132.692, "shear_modulus_gpa": 76.974, "electronic_dielectric_constant": 3.451, "hse06_gap_between_levels_at_gamma_ev": 3.837, "failures": [], "structure_from_the_learned_potential": {"cubic_cell_side_angstrom": 10.42, "positions_angstrom": {"Al": [[8.789, 4.414, 7.587], [3.362, 1.552, 3.459], [9.782, 1.728, 6.425], [7.28, 0.094, 6.449], [6.88, 3.327, 5.465], [2.005, 5.478, 8.739], [6.621, 5.378, 3.691], [6.21, 2.233, 8.276]], "B": [[7.922, 7.321, 4.239], [0.904, 9.16, 4.66], [0.298, 3.45, 2.114], [4.47, 6.736, 8.552]], "N": [[3.892, 8.363, 3.27], [1.081, 7.8, 4.123], [8.822, 6.633, 3.272], [4.339, 2.86, 8.506], [6.487, 7.191, 4.174], [8.814, 7.678, 5.325], [0.263, 5.42, 5.255], [4.521, 8.194, 8.658], [5.566, 4.342, 4.787], [8.095, 0.38, 1.563], [6.242, 4.818, 9.581], [3.211, 1.127, 6.862], [7.909, 8.355, 1.33], [2.906, 3.971, 5.928], [1.748, 3.705, 8.237], [4.708, 1.186, 4.591], [8.508, 0.925, 7.379], [4.344, 3.142, 0.514], [0.523, 2.048, 2.133], [6.441, 9.779, 3.568], [7.097, 1.501, 9.677], [2.833, 8.684, 0.55], [5.409, 6.457, 7.411], [4.994, 9.135, 5.884], [2.068, 9.303, 8.31], [1.976, 1.733, 10.063], [0.791, 1.393, 7.401], [10.042, 7.792, 7.75], [1.326, 9.34, 6.005], [9.941, 1.849, 9.754], [10.3, 7.904, 1.097], [6.998, 3.724, 7.296], [6.11, 2.011, 2.306], [8.072, 3.373, 0.897], [8.469, 5.75, 0.599], [3.043, 5.895, 4.46], [5.962, 4.867, 2.012], [3.771, 5.658, 9.194]], "O": [[3.37, 0.46, 2.116], [9.61, 3.503, 6.394], [5.814, 0.854, 7.109], [10.36, 4.141, 3.203], [8.923, 9.76, 9.608], [0.31, 10.228, 0.98], [0.277, 10.115, 3.872], [0.382, 4.127, 0.911], [1.339, 6.606, 9.813], [4.122, 0.305, 9.637], [9.88, 2.107, 4.636], [9.627, 4.397, 9.037], [7.214, 1.543, 5.007], [2.141, 6.624, 1.982], [8.111, 4.277, 4.537], [7.987, 6.064, 7.498], [7.205, 8.664, 7.187], [5.406, 9.416, 1.238], [3.77, 3.374, 3.155], [1.922, 1.606, 4.351], [1.961, 6.521, 7.092]], "Si": [[0.905, 2.331, 8.821], [5.536, 8.179, 7.243], [3.86, 9.352, 1.786], [8.622, 0.851, 9.104], [1.151, 8.157, 7.357], [6.516, 5.296, 7.929], [3.933, 4.401, 4.593], [4.598, 4.262, 9.62], [8.918, 7.047, 1.573], [7.069, 4.794, 0.712], [6.926, 9.556, 1.881], [3.353, 9.252, 9.437], [9.759, 3.973, 4.722], [6.18, 1.051, 3.752], [5.083, 3.39, 2.049], [1.844, 0.137, 7.119], [0.608, 1.303, 0.59], [7.382, 1.796, 0.964], [2.591, 7.188, 3.434], [9.299, 9.39, 0.766], [1.934, 5.456, 5.736], [10.115, 6.849, 4.444], [4.547, 0.455, 6.085], [2.989, 2.893, 7.268], [3.657, 1.845, 9.947], [5.389, 8.529, 4.208], [9.352, 4.31, 0.204], [1.497, 7.493, 0.724], [8.632, 7.627, 7.02], [0.528, 1.285, 3.66]]}}, "structure_relaxed_by_dft": {"cubic_cell_side_angstrom": 10.401, "positions_angstrom": {"Al": [[8.747, 4.41, 7.561], [3.377, 1.525, 3.475], [9.895, 1.787, 6.411], [7.374, 0.129, 6.405], [6.856, 3.292, 5.442], [2.015, 5.548, 8.73], [6.592, 5.344, 3.7], [6.131, 2.235, 8.268]], "B": [[7.903, 7.31, 4.24], [0.854, 9.161, 4.677], [0.302, 3.443, 2.094], [4.469, 6.75, 8.555]], "N": [[3.888, 8.343, 3.272], [1.091, 7.81, 4.147], [8.805, 6.629, 3.272], [4.26, 2.834, 8.49], [6.47, 7.147, 4.191], [8.799, 7.698, 5.326], [0.245, 5.428, 5.228], [4.514, 8.215, 8.647], [5.528, 4.291, 4.773], [8.083, 0.354, 1.533], [6.21, 4.792, 9.547], [3.281, 1.044, 6.83], [7.87, 8.311, 1.303], [2.813, 3.916, 5.902], [1.728, 3.816, 8.292], [4.757, 1.185, 4.576], [8.688, 0.851, 7.329], [4.351, 3.137, 0.519], [0.525, 2.037, 2.124], [6.451, 9.732, 3.547], [7.103, 1.472, 9.608], [2.823, 8.675, 0.566], [5.395, 6.462, 7.405], [4.986, 9.097, 5.861], [2.027, 9.312, 8.328], [1.976, 1.775, 10.074], [1.048, 1.646, 7.339], [9.999, 7.725, 7.795], [1.223, 9.364, 6.039], [9.944, 1.795, 9.722], [10.274, 7.882, 1.136], [6.953, 3.7, 7.271], [6.112, 1.987, 2.279], [8.041, 3.352, 0.875], [8.44, 5.734, 0.582], [3.029, 5.87, 4.469], [5.948, 4.848, 2.014], [3.772, 5.682, 9.197]], "O": [[3.365, 0.463, 2.114], [9.585, 3.532, 6.368], [5.888, 0.853, 7.073], [10.33, 4.152, 3.168], [8.913, 9.707, 9.584], [0.316, 10.18, 0.983], [0.193, 10.096, 3.882], [0.373, 4.106, 0.879], [1.341, 6.669, 9.792], [4.103, 0.315, 9.642], [9.905, 2.141, 4.621], [9.572, 4.329, 9.01], [7.269, 1.511, 4.976], [2.134, 6.609, 1.999], [8.07, 4.267, 4.504], [7.952, 6.042, 7.462], [7.197, 8.667, 7.18], [5.386, 9.395, 1.218], [3.742, 3.336, 3.15], [1.931, 1.507, 4.357], [1.951, 6.55, 7.071]], "Si": [[0.898, 2.464, 8.89], [5.527, 8.178, 7.231], [3.852, 9.331, 1.797], [8.638, 0.815, 9.055], [1.104, 8.159, 7.378], [6.475, 5.274, 7.896], [3.888, 4.359, 4.605], [4.552, 4.252, 9.591], [8.89, 7.02, 1.572], [7.033, 4.78, 0.698], [6.903, 9.516, 1.858], [3.344, 9.245, 9.433], [9.726, 3.991, 4.685], [6.212, 1.026, 3.721], [5.074, 3.371, 2.055], [1.883, 0.14, 7.115], [0.629, 1.268, 0.59], [7.367, 1.772, 0.928], [2.586, 7.176, 3.454], [9.265, 9.359, 0.773], [1.901, 5.446, 5.734], [10.09, 6.864, 4.434], [4.609, 0.421, 6.055], [2.761, 2.777, 7.218], [3.651, 1.857, 9.935], [5.389, 8.492, 4.206], [9.311, 4.299, 0.197], [1.493, 7.499, 0.753], [8.607, 7.614, 7.019], [0.527, 1.265, 3.639]]}}, "notes_on_the_results": {"known_limit": "Over the 6 cells of amorphous Si₇₂Al₁₉B₉ oxynitride with 65% N, 2 of the 23 B atoms have only two neighbours. The learned potential's fast quench often leaves such atoms, so boron's coordination here, and the properties that depend on it, needn't be a real glass's."}, "run_times": ["melt and quench on the learned potential PET-MAD-S 1.6 (with VASP's single points, to correct its pressure), 6 runs (101 to 103 atoms): 5,197 to 7,774 s each on 4 vCPUs (AMD EPYC).", "r²SCAN+rVV10 relaxation in VASP, 6 runs (101 to 103 atoms): 205 to 493 s each on 16 vCPUs (AMD EPYC, Intel Xeon).", "r²SCAN response to a field in VASP, 4 runs (101 atoms): 364 to 799 s each on 16 vCPUs (AMD EPYC, Intel Xeon).", "r²SCAN+rVV10 force constants in VASP, 4 runs (101 atoms): 361 to 747 s each on 16 vCPUs (AMD EPYC, Intel Xeon).", "r²SCAN+rVV10 elastic constants in VASP, 6 runs (101 to 103 atoms): 484 to 792 s each on 16 vCPUs (AMD EPYC, Intel Xeon).", "HSE06 levels in VASP, 4 runs (101 atoms): 72 to 131 s each on 16 vCPUs (AMD EPYC, Intel Xeon).", "r²SCAN optical spectrum in VASP, 4 runs (101 atoms): 429 to 591 s each on 16 vCPUs (AMD EPYC, Intel Xeon)."]}